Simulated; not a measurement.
{"reaction": "CoCp(CO)(SMe2) → CoCp(SMe2) + CO", "what": "Loss of CO from carbonyl(cyclopentadienyl)(dimethyl sulfide)cobalt as a neutral molecule, in the gas", "ligands": {"Cp": "cyclopentadienyl", "CO": "carbonyl", "SMe2": "dimethyl sulfide"}, "about": "Each species is calculated as one uncharged molecule in vacuum, in its lowest form found, whatever its form in a real solid, liquid or vapour. Molecules are chosen to fill series, and some have never been made.", "series": ["Loss of CO from MCp(CO)(SMe2) as a neutral molecule, in the gas", "Loss of CO from CoCp(CO)Z (Z neutral) as a neutral molecule, in the gas"], "method": {"program": "The DFT code, in Gaussian basis sets, with all electrons and scalar relativity (X2C).", "structures": "Shapes, conformers and spins were searched with the learned potential OrbMol-v2. The lowest few of each spin were then relaxed in PBE0-D3(BJ), which also gave the harmonic vibrations. That used x2c-TZVPPall on C and H, and the energies' basis on other atoms.", "energies": "Single points on those structures, each with a search for lower electronic states, in x2c-TZVPPall (quadruple zeta from K on) with added diffuse functions, and with no counterpoise correction. Open shells are unrestricted, and so is a singlet where that lowers it. Each species has the spin that is lowest in ωB97M-V, which is the main method. ωB97M(2) is a double hybrid. Its second-order term can fail badly for a partly filled d shell, above all in the first row.", "CCSD(T)": "On restricted Hartree–Fock orbitals, in x2c-TZVPPall, plus MP2's change on going to x2c-QZVPPall with added diffuse functions. Hf to Hg instead have cc-pwCVTZ-PP and cc-pwCVQZ-PP, with core potentials. The valence is correlated, with any shells just under it, and the rest is frozen. It isn't extrapolated to a complete basis.", "thermal_terms": "An ideal gas at 1 bar, of rigid rotors with PBE0-D3(BJ)'s unscaled harmonic vibrations. The entropy of modes under about 100 cm⁻¹ is damped by Grimme's formula. Only one conformer counts, so entropies and free energies of floppy molecules are rough. All the methods share these terms, and the spin–orbit shift.", "charges_and_bond_orders": "Intrinsic charges and spin populations come from the DFT code's own form of intrinsic atomic orbitals, and bond orders are Wiberg–Mayer indices in similar orbitals.", "spin_orbit_coupling": "Only degenerate radicals' first-order lowering is counted, from their PBE0 orbitals, or for a free atom from the DFT code's built-in PBE atom."}, "check_against_measurements": "On 25 measured binding enthalpies of neutral ligands (mostly CO on transition metals, and amines and ethers on group 13), ωB97M-V is off by a mean of 13 kJ/mol (12%), and misses the marks that were set beforehand. Its changes between like molecules are 52% off, and 23 of the 27 clear ones have the right sign. The other methods' mean errors are PBE0-D3(BJ) 14% (a miss), r²SCAN-D4 17% (a miss), ωB97M(2) 27% (a miss), CCSD(T) 9.9% on 18. CCSD(T)'s leaves out 2 cases with a free Cu atom or opposed spins, withheld by a rule made after this check showed that such values can be far off.", "check_of_the_search": "Of 139 random reactions that were searched again, with 2.5 times the effort and other random starts, 0 of 263 species and 2 of 32 saddles came out over 4 kJ/mol lower. The largest fall in a barrier was 41 kJ/mol (13%). The reaction enthalpies moved by a mean of 0.1 kJ/mol (0.04%). That leaves out 1 whose repeat hadn't ended.", "doubts": ["Some of these results are doubtful; see the notes after them."], "products_less_reactants": {"enthalpy_at_298_K_kJ_per_mol": {"ωB97M-V": 99.9, "PBE0-D3(BJ)": 128.3, "r²SCAN-D4": 195.9, "ωB97M(2)": 293.2, "CCSD(T)": 175.6}, "agreement": "The 5 values agree on its sign. They span 193 kJ/mol, or 193% of ωB97M-V's.", "its_parts_kJ_per_mol": {"ωB97M-V electronic energy": 109.6, "spin–orbit shift": 0.0, "PBE0-D3(BJ) zero-point energy": -14.6, "heating to 298 K": 4.9}, "PBE0-D3(BJ)_entropy_at_298_K_J_per_mol_K": 185, "ωB97M-V_Gibbs_energy_at_1_bar_kJ_per_mol": {"298 K": 45, "500 K": 7, "700 K": -31}, "D3(BJ)_dispersion's_part_of_PBE0's_value_kJ_per_mol": 11.3}, "the_broken_bond_in_PBE0-D3(BJ)": {"ligand": "CO", "distances_Å": {"Co–C": 1.703}, "bond_order": 1.12, "relaxed_force_constant_N_per_m": 374, "ligand's_intrinsic_charge_e": -0.26, "ligand's_Bader_charge_e": -0.3, "electronic_energy_to_part_the_unrelaxed_fragments_kJ_per_mol": 161, "their_relaxation_afterwards_kJ_per_mol": {"the rest": -18, "the ligand": -5}}, "ceilings_on_the_rate": {"method": "A rough ceiling, as no path was searched: the equilibrium constant, times the rate at which the two products would rejoin if every collision of hard spheres 5 Å across did so, and at most kT/h. A barrier to rejoining, a change of spin or the need to line up makes the real rate lower, perhaps by powers of ten. It's the forward rate alone, in the high-pressure limit, so a small molecule at a reactor's pressure can be far slower, and a surface far faster. The rates aren't checked against measurements, and an error of 10 kJ/mol changes one 8-fold at 300 °C. The methods share their entropies, whose error can be tenfold too, and isn't in the spread.", "200 °C": {"log10_of_the_rate_per_s": {"ωB97M-V": 8.6, "PBE0-D3(BJ)": 5.4, "r²SCAN-D4": -2.0, "ωB97M(2)": -12.8, "CCSD(T)": 0.2}, "spread_across_methods_in_powers_of_ten": 21.3, "in_ωB97M-V": {"set_by": "the products' parting", "ΔH_kJ_per_mol": 100, "log10_of_the_prefactor_of_exp(−ΔH/RT)_per_s": 19.6}}, "300 °C": {"log10_of_the_rate_per_s": {"ωB97M-V": 10.5, "PBE0-D3(BJ)": 7.9, "r²SCAN-D4": 1.7, "ωB97M(2)": -7.1, "CCSD(T)": 3.6}, "spread_across_methods_in_powers_of_ten": 17.6, "in_ωB97M-V": {"set_by": "the products' parting", "ΔH_kJ_per_mol": 99, "log10_of_the_prefactor_of_exp(−ΔH/RT)_per_s": 19.5}}, "400 °C": {"log10_of_the_rate_per_s": {"ωB97M-V": 11.8, "PBE0-D3(BJ)": 9.6, "r²SCAN-D4": 4.3, "ωB97M(2)": -3.2, "CCSD(T)": 5.9}, "spread_across_methods_in_powers_of_ten": 15.0, "in_ωB97M-V": {"set_by": "the products' parting", "ΔH_kJ_per_mol": 98, "log10_of_the_prefactor_of_exp(−ΔH/RT)_per_s": 19.4}}}, "species": [{"species": "CoCp(CO)(SMe2)", "name": "carbonyl(cyclopentadienyl)(dimethyl sulfide)cobalt", "formula": "C8H11CoOS", "spin": "singlet", "spins_tried": ["singlet", "triplet"], "electronic_energies_of_other_low_spins_over_this_one_kJ_per_mol": {"triplet": {"ωB97M-V": 11.2, "PBE0-D3(BJ)": 14.4, "r²SCAN-D4": 55.4, "ωB97M(2)": 173.4}}, "starts_relaxed": {"by the learned potential": 66, "by DFT, until clearly higher": 5}, "in_PBE0-D3(BJ)": {"bonds_to_the_centre": [{"ligand": "Cp", "count": 1, "binds": "by 5 of its 5 possible donor atoms", "distances_Å": {"Co–C": [2.03, 2.089, 2.09, 2.091, 2.091]}, "sum_of_those_bonds'_orders": 1.12, "ligand's_intrinsic_charge_e": -0.52}, {"ligand": "CO", "count": 1, "distances_Å": {"Co–C": 1.703}, "bond_order": 1.12, "relaxed_force_constant_N_per_m": 374, "ligand's_intrinsic_charge_e": -0.26}, {"ligand": "SMe2", "count": 1, "distances_Å": {"Co–S": 2.14}, "bond_order": 0.52, "relaxed_force_constant_N_per_m": 166, "ligand's_intrinsic_charge_e": 0.24}], "angles_degrees": {"C–Co–Cp": [137], "C–Co–S": [94], "Cp–Co–S": [129]}, "centre's_charge_e": {"intrinsic": 0.53, "Bader": 0.53}, "dipole_moment_D": 2.76, "highest_filled_level_eV": -5.1, "orbital_gap_eV": 4.64, "zero_point_energy_kJ_per_mol": 449.8, "entropy_at_298_K_J_per_mol_K": 458, "strongest_harmonic_infrared_bands_[cm⁻¹,km/mol]": [[600, 37], [818, 65], [1043, 44], [2041, 895], [3056, 41]], "atoms_Å": "Co 0.000 0.000 0.000; C 0.010 -1.945 -0.762; C 1.087 -1.782 0.126; C 0.562 -1.434 1.414; C -0.840 -1.383 1.323; C -1.182 -1.650 -0.036; H 0.070 -2.211 -1.805; H 2.133 -1.892 -0.113; H 1.151 -1.241 2.297; H -1.528 -1.152 2.119; H -2.183 -1.663 -0.440; C -1.020 1.149 -0.733; O -1.680 1.956 -1.226; C 1.026 2.849 1.166; S 1.604 1.386 0.290; C 2.044 2.180 -1.265; H 0.694 2.519 2.148; H 0.190 3.306 0.637; H 1.846 3.560 1.273; H 2.401 1.396 -1.930; H 1.172 2.660 -1.709; H 2.837 2.909 -1.094"}}, {"species": "CoCp(SMe2)", "name": "(cyclopentadienyl)(dimethyl sulfide)cobalt", "formula": "C7H11CoS", "spin": "triplet", "⟨S²⟩_in_ωB97M-V": 2.02, "spins_tried": ["singlet", "triplet"], "electronic_energies_of_other_low_spins_over_this_one_kJ_per_mol": {"broken-symmetry singlet (a mixture of spins, with ⟨S²⟩ = 0.99 in ωB97M-V)": {"ωB97M-V": 58.7, "PBE0-D3(BJ)": 53.1, "r²SCAN-D4": 49.5, "ωB97M(2)": 33.2}}, "starts_relaxed": {"by the learned potential": 54, "by DFT, until clearly higher": 4}, "in_PBE0-D3(BJ)": {"bonds_to_the_centre": [{"ligand": "Cp", "count": 1, "binds": "by 5 of its 5 possible donor atoms", "distances_Å": {"Co–C": [2.091, 2.126, 2.128, 2.19, 2.196]}, "sum_of_those_bonds'_orders": 0.96, "ligand's_intrinsic_charge_e": -0.8}, {"ligand": "SMe2", "count": 1, "distances_Å": {"Co–S": 2.179}, "bond_order": 0.49, "relaxed_force_constant_N_per_m": 125, "ligand's_intrinsic_charge_e": 0.16}], "angles_degrees": {"Cp–Co–S": [146]}, "centre's_charge_e": {"intrinsic": 0.64, "Bader": 0.55}, "centre's_intrinsic_spin_population": 1.87, "dipole_moment_D": 4.14, "highest_filled_level_eV": -4.84, "orbital_gap_eV": 4.15, "zero_point_energy_kJ_per_mol": 421.9, "entropy_at_298_K_J_per_mol_K": 446, "strongest_harmonic_infrared_bands_[cm⁻¹,km/mol]": [[778, 42], [795, 73], [1021, 45], [1045, 36], [3057, 46]], "atoms_Å": "Co 0.000 0.000 0.000; C 1.411 -0.175 1.583; C 0.843 1.117 1.692; C 1.120 1.818 0.488; C 1.861 0.963 -0.360; C 2.048 -0.279 0.316; H 1.383 -0.944 2.341; H 0.312 1.505 2.548; H 0.828 2.832 0.262; H 2.243 1.219 -1.337; H 2.619 -1.122 -0.042; C -2.577 0.606 -1.980; S -2.153 0.187 -0.276; C -2.653 1.717 0.524; H -2.297 -0.244 -2.600; H -2.023 1.487 -2.301; H -3.651 0.776 -2.063; H -3.718 1.887 0.365; H -2.065 2.550 0.140; H -2.452 1.596 1.586"}}, {"species": "CO", "name": "carbon monoxide", "formula": "CO", "smiles": "[C-]#[O+]", "spin": "singlet"}], "notes_on_the_results": {"doubts": ["ωB97M-V's reaction energy is 76 kJ/mol below CCSD(T)'s 185 (both electronic), so the main value is unsure.", "The reaction energy by ωB97M(2) lies 97 kJ/mol outside the range of ωB97M-V, PBE0-D3(BJ) and r²SCAN-D4. Either side may be wrong, as where one determinant describes a species badly.", "In ωB97M-V the triplet of CoCp(CO)(SMe2) is only 11 kJ/mol higher, which is too little to be sure of its spin.", "CCSD(T) is unsure for CoCp(CO)(SMe2), whose T1 diagnostic is 0.042."]}, "run_times": ["search over shapes, conformers and spins, with the learned potential OrbMol-v2, 3 runs (2 to 22 atoms): 11 to 378 s each on 4 vCPUs (AMD EPYC, Intel Xeon).", "PBE0-D3(BJ) relaxations and vibrations, in the DFT code, 2 runs (20 to 22 atoms): 2,538 to 4,051 s each on 8 vCPUs (AMD EPYC).", "single points in four functionals, with PBE0's charges and bond orders, in the DFT code, 4 runs (20 to 22 atoms): 609 to 1,445 s each on 8 vCPUs (AMD EPYC).", "PBE0-D3(BJ) relaxations and vibrations, in the DFT code (2 atoms): 6 s on 4 vCPUs (AMD EPYC).", "single points in four functionals, with PBE0's charges and bond orders, in the DFT code (2 atoms): 9 s on 4 vCPUs (AMD EPYC).", "CCSD(T) in a triple-zeta basis, and MP2 in a quadruple-zeta one, in the DFT code, 2 runs (20 to 22 atoms): 42 to 200 s each on one H200.", "CCSD(T) in a triple-zeta basis, and MP2 in a quadruple-zeta one, in the DFT code (2 atoms): 3 s on 4 vCPUs (AMD EPYC).", "PBE0-D3(BJ) single points of the two unrelaxed fragments, in the DFT code (20 atoms): 28 s on 8 vCPUs (AMD EPYC)."]}